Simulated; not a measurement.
{"formula": "CsW2O6", "space_group": "I4_1/amd", "property": "orbital make-up of the electronic states", "method": {"name": "r²SCAN+U (U = 3 eV on W), with Löwdin's projections of the states", "program": "our DFT code", "known_error": "In our tests on eleven compounds of Cr to Ni, VASP's U, which acts on other orbitals than our DFT code's, gave the d states 1 to 9 points more of the valence edge, in one made the lowest empty state another band's, and moved the d states' centre up by up to 0.4 eV and the anion's p down by up to 0.6 in the five where those were compared, while another choice of orbitals often changes a share by 10 to 60% of itself."}, "notes": ["Our DFT code projects the states on free atoms' orbitals, made orthogonal by Löwdin's method, and our own script averages over energy, so counts and shares are approximate.", "A shell's centre is the mean energy of the middle 80% of its filled states, over all its element's atoms, and its marks are the means around their 10% and 90% points. Its count includes its share of the bonds, so a formally empty shell has one too.", "What a shell has below the lowest energy that is counted, as in the 2s bands of N, O and F, is left out, so its count can be short.", "Energies are from the Fermi level, and states are counted down to −12 eV, or −17 for Cs 5p. A shell may have gaps between its marks, so its centre is a mean and needn't be a level. Weight in a distant band can pull a mark far out, and the centre too.", "The U lowers the filled states of the shell that it acts on and raises the empty ones, so these figures depend on its size.", "Densities of states are of both spins, and are converged to about 5%, except beside narrow peaks and in dips. Those at the Fermi level are averaged over about 0.1 eV, so beside a steep edge they take in its tail.", "The empty d shell of Cs isn't projected on, though those of Ca, Sr and Ba are. So the other atoms' figures take in part of that weight, and can read up to about a fifth higher than they would beside one of those three.", "The rest of the states lies in shells that aren't named, such as most elements' outer s, or in no orbital, as between the atoms. Most metals' empty p shells aren't projected on, so their neighbours' counts and shares take in part of that weight.", "These states are calculated without spin–orbit coupling, which would split Cs 5p and W 5d.", "The remaining notes are on the crystal's structure and ground state.", "r²SCAN+U can choose the wrong magnetic order, or give one to a crystal that really has none.", "With a U, an order of the d orbitals can distort a crystal far more than it really does."], "caution": "The crystal's structure or ground state is in some doubt; see the notes after the results.", "values": {"filled_shells": {"Cs 5p": {"electrons_per_atom": 6.0, "centre_eV": -9.12, "lower_mark_eV": -9.3, "upper_mark_eV": -8.3}, "W 5d": {"electrons_per_atom": 3.1, "centre_eV": -6.56, "lower_mark_eV": -8.8, "upper_mark_eV": -2.3}, "O 2p": {"electrons_per_atom": 4.9, "centre_eV": -5.26, "lower_mark_eV": -8.1, "upper_mark_eV": -3.4}}, "states_at_the_fermi_level_per_eV_per_atom": 0.061, "mean_states_per_eV_per_atom_in_ranges_from_the_fermi_level": {"−1.5 to 0 eV": 0.074, "−0.3 to 0 eV": 0.15, "0 to 0.3 eV": 0.059, "0 to 1.5 eV": 0.41}, "shares_at_the_fermi_level_percent": {"W 5d": 59, "O 2p": 38, "the rest": 2}, "states_at_the_fermi_level_per_eV_per_atom_of_its_element": {"W 5d": 0.16, "O 2p": 0.035}}, "structure": {"origin_choice": 2, "cell": {"a": 7.339, "c": 10.262}, "sites": [["Cs", "4a", 0, 0.75, 0.125], ["W", "8d", 0, 0, 0.5], ["O", "8e", 0, 0.25, 0.1913], ["O", "16g", 0.3143, 0.5643, 0.875]], "relaxed_in": "r²SCAN+U (U = 3 eV on W)", "starting_structure": "a calculated one from the Materials Project"}, "ground_state": {"method": "r²SCAN+U", "program": "our DFT code", "energy_above_hull_meV_per_atom": 9, "magnetic_order": "ferromagnetic"}, "notes_on_the_results": {"notes": ["Within 1.5 eV of the Fermi level the density of states, per eV and atom and averaged over about 0.1 eV, is highest (0.77) at +1.25 eV. It stays above half of that from +0.58 to +1.43 eV. Unaveraged, it is under 0.002, as in a gap or a very light band, from about −3.02 to −0.87 eV.", "The remaining notes are on the crystal's structure and ground state.", "The crystal's relaxation began in space group Fd-3m with 18 atoms in the primitive cell, and didn't keep that symmetry.", "The lowest calculated mixture of competing phases rests on the fitted energy of W, with which that metal's compounds are usually off by 0.1 eV for each of its atoms, and seldom by over 0.3. Alloys and other metal-rich compounds of W are left out in r²SCAN+U, and one of them might lower the mixture.", "The electrons with a U may settle in several states, and this is the lowest that a search found in this cell.", "The crystal comes out as a metal with its U, which suits insulators: a U favours moments, and an order of charges or orbitals that would open a gap can be missed."]}, "run_times": {"this_property": ["Our DFT code, r²SCAN+U single point with density of states (18 atoms, 7×7×7 k-mesh, 13×13×13 k-mesh for the density of states, spin-polarised): 82 s on 16 vCPUs (AMD EPYC)."]}}